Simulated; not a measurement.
{"formula": "Ba2MnO4", "space_group": "Pnma", "property": "magnetic ground state among collinear orders", "method": {"name": "r²SCAN+U (U = 1.7 eV on Mn)", "program": "dft", "known_error": "On oxides and halides with a U in our tests, it told rightly whether a magnet has a net moment or is an antiferromagnet in 158 of 184, missed measured ordered moments by 0.3 μB on average, and gave an order to 10 of 11 that really have none. Its competing phases and elements may have used any of our builds. Put on one zero, their energies agreed within 0.13 meV per atom in nine of ten, but about one magnetic run in fifty ended in another state."}, "notes": ["The moments are spins alone, and a site's is that within a sphere whose radius is about 0.4 of its atom's shortest bond.", "A label such as O1 counts that element's sites, in the structure's order.", "In our tests on oxides, the gap in r²SCAN with a U missed measured ones by 0.5 eV on average, and was about as often too wide as too narrow."], "caution": "Some of these results are doubtful; see the notes after them.", "values": {"magnetic_order": "antiferromagnetic", "kind_of_order_is_decided_in_this_method": true, "net_moment_μB_per_formula_unit": 0.0, "site_moments_μB": {"Mn": [2.3, -2.3], "O1": [0.06, -0.06], "O2": [0.06, -0.06]}, "list_of_orders": [{"order": "the ground state's order (spins opposed in all of the Mn–Mn pairs at 4.63 Å, none at 5.31 Å and none at 5.79 Å)", "energy_meV_per_magnetic_atom": -4.9}, {"order": "spins opposed in all of the Mn–Mn pairs at 4.63 Å, all at 5.31 Å and none at 5.79 Å", "energy_meV_per_magnetic_atom": -4.8}, {"order": "spins opposed in none of the Mn–Mn pairs at 4.63 Å, half at 5.31 Å and none at 5.79 Å", "energy_meV_per_magnetic_atom": -4.6}, {"order": "spins opposed in half of the Mn–Mn pairs at 4.63 Å, all at 5.31 Å and all at 5.79 Å", "energy_meV_per_magnetic_atom": -2.8}, {"order": "parallel spins", "energy_meV_per_magnetic_atom": 0}]}, "structure": {"cell": {"a": 7.671, "b": 5.786, "c": 10.495}, "sites": [["Ba", "4c", -0.0003, 0.25, 0.1977], ["Ba", "4c", 0.1417, 0.25, 0.5826], ["Mn", "4c", 0.2119, 0.25, 0.9246], ["O", "4c", 0.3243, 0.25, 0.0789], ["O", "4c", 0.4831, 0.25, 0.6082], ["O", "8d", 0.2014, 0.5, 0.3582]], "relaxed_in": "r²SCAN+U (U = 1.7 eV on Mn)", "starting_structure": "a guess, made by putting other elements into another crystal's structure, and relaxing or resizing it with learned potentials"}, "ground_state": {"method": "r²SCAN+U", "program": "dft", "energy_above_hull_meV_per_atom": 89}, "notes_on_the_results": {"notes": ["By their coarse meshes of k-points, the list's energies can be several meV off.", "Another structure of this formula, one from the Materials Project in space group I4/mmm, lies 62 meV per atom below the crystal.", "Spins are opposed in all of the Mn–Mn pairs at 4.63 Å and in none at 5.31 Å. The spins form alternating (010) layers, 2.9 Å apart.", "This is the lowest state found from 11 collinear starts. The list's distances and energies, per Mn, are from rougher runs with fewer k-points, on the structure relaxed from parallel spins. With the full k-points, and relaxed only where that promised a gain, this state lies 4.9 meV per Mn below parallel spins. Relaxing this order promised next to no gain, so its structure is the one to which the parallel start relaxed. The list leaves out further states, from −2.4 up.", "The electrons with a U may settle in several states, and this is the lowest that a search found in this cell."]}}